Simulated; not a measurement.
{"formula": "Li4AuI5", "space_group": "R3m", "property": "orbital make-up of the electronic states", "method": {"name": "r²SCAN+rVV10, with Löwdin's projections of the states", "program": "our DFT code", "known_error": "In our tests on 61 crystals, our DFT code and VASP agreed within 0.05 eV on a centre and 1 point on a share nine times in ten, but another choice of orbitals often changes a share by 10 to 60% of itself, and typically moves a centre by 0.1 eV, or by 0.3 for an early metal's d and 0.7 for a metal's p."}, "notes": ["Our DFT code projects the states on free atoms' orbitals, made orthogonal by Löwdin's method, and our own script averages over energy, so counts and shares are approximate.", "A shell's centre is the mean energy of the middle 80% of its filled states, over all its element's atoms, and its marks are the means around their 10% and 90% points. Its count includes its share of the bonds, so a formally empty shell has one too.", "Energies are from the valence-band top, and states are counted down to −12 eV, or −17 for I 5p. A shell may have gaps between its marks, so its centre is a mean and needn't be a level. Weight in a distant band can pull a mark far out, and the centre too.", "The shares of the highest filled and the lowest empty state are means over any states that are degenerate with them. Those within 0.3 eV can differ, since a flatter band nearby can outweigh that state.", "These states are calculated without spin–orbit coupling, which would split Au 5d and I 5p.", "The remaining notes are on the crystal's structure and ground state.", "In our tests on compounds of Rh, Ir, Pd, Pt or Au with oxygen or a halogen, the gap in r²SCAN+rVV10 was typically 30 to 50% narrower than HSE06's, which may itself be too wide.", "With spin–orbit coupling a gap in r²SCAN+rVV10 is usually too narrow, so it needn't be nearer the real one than the gap without."], "caution": "Some of these results are doubtful; see the notes after them.", "values": {"filled_shells": {"Au 5d": {"electrons_per_atom": 9.8, "centre_eV": -2.97, "lower_mark_eV": -4.5, "upper_mark_eV": -1.1}, "I 5p": {"electrons_per_atom": 5.6, "centre_eV": -2.82, "lower_mark_eV": -4.3, "upper_mark_eV": -1.6}}, "shares_within_0.3_eV_of_the_valence_band_top_percent": {"I 5p": 58, "Au 5d": 40, "the rest": 3}, "shares_within_0.3_eV_of_the_conduction_band_bottom_percent": {"I 5p": 19, "Au 5d": 1, "the rest": 79}, "shares_of_the_highest_filled_state_percent": {"I 5p": 59, "Au 5d": 39, "the rest": 2}, "shares_of_the_lowest_empty_state_percent": {"I 5p": 14, "the rest": 85}}, "structure": {"cell": {"a": 4.527, "c": 54.523}, "sites": [["Li", "3a", 0, 0, 0], ["Li", "3a", 0, 0, 0.1997], ["Li", "3a", 0, 0, 0.3994], ["Li", "3a", 0, 0, 0.5999], ["Au", "3a", 0, 0, 0.7998], ["I", "3a", 0, 0, 0.0506], ["I", "3a", 0, 0, 0.2504], ["I", "3a", 0, 0, 0.4498], ["I", "3a", 0, 0, 0.6505], ["I", "3a", 0, 0, 0.8513]], "relaxed_in": "r²SCAN+rVV10", "starting_structure": "a calculated one from the Alexandria database"}, "ground_state": {"method": "r²SCAN+rVV10", "program": "our DFT code", "energy_above_hull_meV_per_atom": 49, "magnetic_order": "none"}, "notes_on_the_results": {"notes": ["The rest of the states lies in shells that aren't named, such as most elements' outer s, or in no orbital, as between the atoms. At the conduction-band bottom it is so large that the named shells are a poor description. Most metals' empty p shells aren't projected on, so their neighbours' counts and shares take in part of that weight."]}, "run_times": {"this_property": ["Our DFT code, r²SCAN+rVV10 single point with density of states (10 atoms, 7×7×7 k-mesh, 14×14×14 k-mesh for the density of states): 1.9 min on 16 vCPUs (Intel Xeon)."]}}